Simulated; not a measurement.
{"material": "amorphous Si₆₈B₂₂Mg₁₀ oxynitride with 67% N", "nominal_atomic_percent": {"B": 9.4, "Mg": 4.27, "N": 38.38, "O": 18.9, "Si": 29.05}, "how_its_cells_were_made": "The learned potential PET-MAD-S 1.6 cooled 6 melts of about 96 atoms (starting temperature 3800 to 4100 K) at 100 to 110 K/ps, with its pressure corrected to DFT's, to 45% of their starting temperature, and then to 300 K in a few ps. VASP, in r²SCAN+rVV10 without spin, then relaxed each glass's atoms and volume at 0 K. Springs kept the hot anions from pairing. So fast a quench leaves more disorder than a real glass has, and the composition may really crystallise or unmix.", "caution": "Some of these results are doubtful; see the notes after them.", "cell": "Number 6 of 6. One cell's values scatter about the glass's.", "atoms_in_the_cell": {"B": 9, "Mg": 4, "N": 37, "O": 18, "Si": 28}, "structure": {"method": "A learned potential's quench, last relaxed in r²SCAN+rVV10 by our DFT code.", "cubic_cell_side_angstrom": 10.351, "positions_angstrom": {"B": [[9.32, 3.88, 9.9], [4.83, 9.17, 8.8], [10.09, 6.74, 7.7], [6.63, 9.62, 7.21], [8.8, 6.37, 9.38], [8.68, 2.31, 1.43], [1.09, 4.91, 6.94], [4.71, 8.71, 0.54], [0.21, 5.85, 0.61]], "Mg": [[2.68, 7.23, 7.54], [2.4, 8.16, 0.04], [4.87, 6.31, 0.54], [10.3, 1.53, 3.76]], "N": [[9.57, 6.85, 3.84], [4.2, 6.44, 4.3], [1.08, 5.04, 1.42], [1.63, 0.66, 6.92], [7.22, 2.14, 4.52], [1.59, 8.9, 8.73], [2.11, 1.25, 9.71], [0.61, 4.93, 5.55], [2.78, 4.07, 3.49], [7.39, 2.87, 1.78], [9.49, 5.35, 10.17], [9.51, 0.75, 5.36], [3.94, 5.51, 7.07], [7.05, 7.76, 3.68], [8.8, 1.08, 2.23], [6.15, 9.24, 8.32], [7.05, 9.66, 5.86], [3.97, 9.96, 1.05], [5.65, 8.06, 1.35], [6.34, 6.77, 6.22], [5.09, 4.75, 2.09], [1.51, 2.0, 1.96], [3.99, 0.04, 8.7], [8.7, 3.24, 8.91], [1.76, 2.22, 4.75], [1.74, 3.68, 7.3], [5.37, 4.37, 4.84], [6.25, 0.07, 2.73], [10.25, 10.19, 0.23], [9.05, 6.45, 6.64], [9.87, 2.83, 0.66], [9.53, 7.53, 8.9], [0.98, 6.09, 7.74], [10.22, 3.61, 3.42], [1.78, 7.43, 3.51], [7.31, 4.18, 6.72], [4.33, 8.06, 9.61]], "O": [[3.12, 6.79, 1.28], [7.67, 5.62, 1.92], [4.01, 1.42, 3.16], [6.01, 2.65, 8.56], [0.42, 8.8, 5.48], [7.58, 6.08, 8.77], [0.61, 7.2, 0.93], [3.12, 8.2, 5.94], [3.81, 3.99, 9.2], [3.95, 9.16, 3.68], [10.35, 9.44, 2.96], [4.68, 2.09, 0.35], [6.18, 4.48, 10.3], [8.23, 8.81, 1.55], [9.69, 9.9, 7.76], [8.05, 5.08, 4.46], [7.57, 1.51, 7.11], [3.77, 2.56, 6.82]], "Si": [[0.15, 10.21, 6.37], [9.55, 5.74, 5.17], [1.77, 6.52, 2.04], [3.42, 4.02, 7.6], [7.48, 2.92, 7.91], [7.91, 0.95, 5.66], [8.02, 6.37, 3.3], [3.75, 0.85, 10.19], [6.89, 3.77, 5.12], [4.9, 5.81, 5.76], [9.41, 9.89, 1.68], [0.83, 1.36, 0.43], [3.25, 7.84, 4.41], [2.69, 2.32, 3.25], [2.2, 2.2, 6.43], [6.8, 8.09, 5.29], [1.23, 3.89, 4.38], [7.2, 1.51, 2.89], [5.17, 3.31, 9.73], [2.3, 0.05, 8.38], [10.28, 9.06, 9.04], [0.55, 3.53, 1.92], [6.76, 8.8, 2.27], [7.52, 5.87, 7.17], [6.59, 4.4, 1.55], [0.32, 8.18, 3.98], [4.33, 4.89, 3.53], [4.5, 10.29, 2.67]]}}, "density": {"method": "The volume that VASP's r²SCAN+rVV10 gave after the learned potential's quench.", "known_error": "It was 4% from the measured density (root mean square) in 45 oxide glasses and dense films.", "g_per_cm3": 2.68}, "thermal_conductivity": {"method": "Calculated by the harmonic theory of Allen and Feldman, in r²SCAN+rVV10 without spin, by our plane-wave PAW DFT code. That relaxed the cell's atoms again at its volume, to 0.003 eV/Å, and found its force constants by perturbation theory, at 500 eV and Γ. They were interpolated to 4×4×4 wavevectors, with the long-ranged forces of the Born charges. A mode's diffusivity sums its couplings to the others by the heat flux, and we gave that sum's delta function a Gaussian's standard deviation of 1.9 meV, which is four spacings of the lower half of the modes. The modes have Bose–Einstein statistics, and the structure is frozen at every temperature. Anharmonicity, the long free paths of sound waves, any electrons' heat and a film's interfaces are left out.", "known_error": "It usually reads low, and it failed its check on films. For about 55 bulk oxide glasses at room temperature, it gave a median 0.8 of the measured value, and 0.65 to 1.1 for eight in ten. About a quarter of those were measured as diffusivities, which we multiplied by our own heat capacities. For 19 oxide and nitride films the median was 0.8 too, but that range was 0.5 to 1.6, and it predicted the changes between one laboratory's films no better than assuming none. In–Zn and In–Ga–Zn oxides read 0.45 to 0.75, and no oxide of Hf or Zr could be checked. Other temperatures are nearly unchecked, and the cold values can be much lower still, as Si₃N₄'s was at 100 K.", "at_300_k_w_per_m_k": 1.14, "along_x_y_and_z_at_300_k_w_per_m_k": [1.08, 1.13, 1.2], "by_temperature_w_per_m_k": {"100 K": 0.459, "150 K": 0.712, "200 K": 0.897, "250 K": 1.03, "300 K": 1.14, "400 K": 1.27, "500 K": 1.36, "600 K": 1.41}}, "dielectric_response": {"method": "Perturbation theory in r²SCAN+rVV10 by our DFT code, on a shifted 2×2×2 mesh, with the ions' part from the harmonic modes at Γ. One soft mode can dominate that part in a cell.", "known_error": "These weren't themselves checked against measurements. In 356 oxide cells both constants were a median 2% above those of a method in VASP, whose static constant erred by about 25% against measured oxides. That one was 1.6 to 1.8 times too high for five of nine films with much La or Zr, and only 0.4 to 0.6 of the four highest measured constants, those of Nb₂O₅, SrTa₂O₆, LaLuO₃ and a bismuth borate.", "electronic_dielectric_constant": 3.4, "static_dielectric_constant": 6.94, "mean_born_charges_e": {"B": 1.99, "Mg": 2.06, "N": -2.21, "O": -1.89, "Si": 3.21}}, "notes_on_the_results": {"caution": ["In this cell, as last relaxed in r²SCAN+rVV10 by our DFT code, boron has only two neighbours within 2 Å at 1 of 9 sites. The learned potential's fast quench often leaves such atoms, which a real glass needn't have. In r²SCAN+rVV10, cells with them typically have a harmonic mode at 1,800 to 2,100 cm⁻¹, which cells without them lack."]}, "run_times": ["r²SCAN+rVV10 relaxation, perturbation theory with a field and Allen–Feldman sums in our DFT code (96 atoms): 320 s on 16 vCPUs (AMD EPYC)."]}